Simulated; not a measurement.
{"property": "how strain changes a hop's barrier", "host": "WC-type TaN", "formula": "TaN", "defect": "Re on a site of Ta paired with a vacancy of Ta", "symbol": "Re_Ta–v_Ta", "method": "Plane-wave PAW DFT, in a supercell of 96 sites with 5×5×4 k-points, Methfessel–Paxton smearing of 0.2 eV and the defect's own symmetry, at 0 K and without vibrations, dispersion or spin–orbit coupling. The starts are the lowest form and the highest saddle of the lowest path for long-range travel that a search with elastic bands had found in r²SCAN, without strain and with an older build. That path keeps the vacancy within 4.2 Å of the guest. PBEsol relaxed the atoms to 0.005 eV/Å without strain, and to 0.01 at each strain of the series. The saddle, to twice those forces, came from a minimum-mode search on 2×2×2 k-points that tested its curvature and order once but not its ends, and was mostly followed by relaxations across that mode and our own Newton steps along it. r²SCAN and RPBE each moved the atoms again, without strain. Each method has its own lattice and elastic constants, and its cutoff's middle is 510 eV in PBEsol, 570 eV in r²SCAN and 510 eV in RPBE. Each relaxed cell was searched for lower electronic states of that symmetry. A strained one starts from the unstrained structure and magnetic order, so another form may come lower under strain. Dipoles come from the stress less the perfect supercell's, averaged over the defect's own symmetry.", "known_error": "This kind missed its check against measurements. The main methods missed five measured migration volumes, all small and four of them in metals, by 93% of their mean size on average, and one in its sign. PBEsol came within 15% on average of ten activation volumes of diffusion in Cu, Ag, Au and Al, but those are mostly the vacancy's formation. Five interstitials' anisotropies at rest in bcc metals came within 4% on average, though four were measured only as one range. No compound or saddle's anisotropy was checked. The k-mesh suits the barrier and the migration volume, in which its error mostly cancels, but is coarse for each state's own relaxation volume and dipole. ", "definitions": "Strain and stress are positive in tension. The conventional cell's a lies along x and its b in the plane of x and y, and tensors are listed as xx, yy, zz, yz, xz and xy. The elastic dipole is minus the formation energy's slope in the strain, with the atoms' chemical potentials fixed. The relaxation volume is that energy's slope in the pressure, where 1 Å³ is 6.24 meV/GPa. It's the crystal's change of volume at a fixed number of sites. An atom's listed neighbours are only its nearest, and may leave out bonds that are over about a tenth longer. So these volumes and the series leave out the new site that a vacancy's atom may take elsewhere, which its formation volume and enthalpy would include. The barrier is the saddle's energy over the lowest form's, which needn't lie beside it, and leaves out the defect's formation. The migration dipole is the saddle's less the mean over the lowest form's orientations, and a positive migration volume means that pressure raises the barrier. Under biaxial strain the crystal is a film on the named plane with a free face, and under uniaxial stress a bar along the named direction with free sides, both by linear elasticity. Slopes are for the printed orientation under each equivalent plane or direction. The series takes at each sign the one that lowers the energy most, as if the defect could turn, and does so for the form and the saddle separately, so it gives the easiest copy of this hop, which needn't be enough for long-range travel. The barrier's slopes hold only while a strain splits the lowest form's orientations by less than kT.", "notes": ["In this host the slopes under biaxial strain or uniaxial stress may depend on the k-mesh. In three of eight repeats on a finer k-mesh in non-cubic metals, a single defect's slope under biaxial strain or uniaxial stress moved by 12 to 17%, while its volume held.", "Another form lay within 0.15 eV of the lowest, and could fall below it under strain.", "The series changes the barrier by more than the margin at which the search met another saddle on this path and another path's top. No such rival was strained, so at the larger strains this needn't be the barrier to travel.", "Without strain, one such path runs only within one plane, or any equivalent one, and the search found none as low that spreads further."], "host_crystal": {"space_group": "P-6m2", "a_b_c_Å": {"PBEsol": [2.924, 2.924, 2.871], "r²SCAN": [2.936, 2.936, 2.885], "RPBE": [2.964, 2.964, 2.913]}, "volume_per_atom_Å3": {"PBEsol": 10.63, "r²SCAN": 10.77, "RPBE": 11.08}, "bulk_modulus_GPa": {"PBEsol": 359, "r²SCAN": 356, "RPBE": 319}, "elastic_constants_in_PBEsol_GPa": {"C11": 666, "C12": 216, "C13": 156, "C33": 852, "C44": 254, "C66": 225}}, "lowest_form": {"structure_in_PBEsol": {"point_group_within_0.04_Å": "m", "in_words": "One Re has 6 N at 2.18 to 2.22 Å, and lies on a site of Ta, which in the perfect crystal has 6 neighbours at a mean 2.22 Å. A site of Ta, which in the perfect crystal has 6 neighbours at a mean 2.22 Å, is empty, with 6 N at 2.28 to 2.32 Å from its middle.", "nearest_atoms_Å": ["Re -1.47 0.00 0.00", "N -0.08 -0.84 -1.45", "N -0.08 -0.84 1.45", "N -1.45 1.68 -1.41", "N -1.45 1.68 1.41", "N -2.94 -0.86 -1.43", "N -2.94 -0.86 1.43", "N 1.47 1.78 -1.48", "N 1.47 1.78 1.48", "N 3.02 -0.89 -1.47", "N 3.02 -0.89 1.47"]}, "change_in_the_cell's_moment_μB": {"PBEsol": 0.0, "r²SCAN": 0.2, "RPBE": 0.0}, "guest's_moment_μB": {"PBEsol": 0.0, "r²SCAN": 0.0, "RPBE": 0.0}, "Bader_charges_and_volumes_in_PBEsol": "Re +0.99 e and 13.7 Å³; the perfect host's N -1.57 e and 9.6 Å³; the perfect host's Ta +1.57 e and 11.6 Å³", "elastic_dipole_eV": {"PBEsol": [-7.6, -11.0, -25.0, 0.0, 0.0, 0.4], "r²SCAN": [-7.4, -11.2, -24.2, 0.0, 0.0, 0.7], "RPBE": [-6.3, -9.6, -23.3, 0.0, 0.0, 0.4]}, "relaxation_volume_Å3": {"PBEsol": -6.2, "r²SCAN": -6.2, "RPBE": -6.3}}, "saddle": {"structure_in_PBEsol": {"point_group_within_0.04_Å": "m", "in_words": "One Re lies between the sites, with 2 N at 1.88 Å. A site of Ta, which in the perfect crystal has 6 neighbours at a mean 2.22 Å, is empty, with 6 N at 2.32 to 2.39 Å from its middle. A site of Ta, which in the perfect crystal has 6 neighbours at a mean 2.22 Å, is empty, with 6 N at 2.27 to 2.37 Å from its middle.", "nearest_atoms_Å": ["Re 0.16 -0.01 0.00", "N -0.07 -0.95 -1.62", "N -0.07 -0.95 1.62", "N 1.32 1.75 -1.46", "N 1.32 1.75 1.46", "N -3.08 -0.89 -1.48", "N -3.08 -0.89 1.48", "N -1.53 1.81 -1.47", "N -1.53 1.81 1.47", "N 2.95 -0.89 -1.51", "N 2.95 -0.89 1.51"]}, "change_in_the_cell's_moment_μB": {"PBEsol": 0.0, "r²SCAN": 0.6, "RPBE": 0.7}, "guest's_moment_μB": {"PBEsol": 0.0, "r²SCAN": 0.7, "RPBE": 0.3}, "Bader_charges_and_volumes_in_PBEsol": "Re +0.92 e and 16.4 Å³", "elastic_dipole_eV": {"PBEsol": [-2.1, 11.2, -15.3, 0.0, 0.0, -1.7], "r²SCAN": [-1.1, 10.8, -13.5, 0.0, 0.0, -2.4], "RPBE": [-0.2, 11.7, -13.3, 0.0, 0.0, -1.9]}, "relaxation_volume_Å3": {"PBEsol": -0.5, "r²SCAN": -0.2, "RPBE": 0.1}}, "hop": {"largest_moves_between_its_ends": "Re by (3.0, 0.0, 0.0) Å", "barrier_eV": {"PBEsol": 3.71, "r²SCAN": 3.71, "RPBE": 3.35}, "migration_dipole_eV": {"PBEsol": [7.2, 20.5, 9.7, 0.0, 0.0, -1.7], "r²SCAN": [8.2, 20.1, 10.8, 0.0, 0.0, -2.4], "RPBE": [7.8, 19.7, 10.0, 0.0, 0.0, -1.9]}, "migration_volume_Å3": {"PBEsol": 5.7, "r²SCAN": 5.9, "RPBE": 6.3}, "slopes_of_the_barrier": {"meV_per_%_of_biaxial_strain": {"(0 0 1)": {"PBEsol": -241, "r²SCAN": -246, "RPBE": -241}}, "meV_per_%_of_strain_under_uniaxial_stress": {"[1 0 0]": {"PBEsol": 1, "r²SCAN": -11, "RPBE": -9}, "[1 1 0]": {"PBEsol": -109, "r²SCAN": -99, "RPBE": -103}, "[0 1 0]": {"PBEsol": -147, "r²SCAN": -153, "RPBE": -145}}}, "classical_rates_with_an_assumed_prefactor_of_1e13_per_s": {"at_400_°C": {"log10_of_hops_per_s": {"PBEsol": -14.8, "r²SCAN": -14.8, "RPBE": -12.1}, "factor_at_1_GPa_of_pressure": {"PBEsol": 0.54, "r²SCAN": 0.53, "RPBE": 0.51}, "range_of_the_methods_in_decades": 2.7}}}, "agreement_of_the_methods": "Each of the defect's volumes and slopes has 3 methods. Of the 6 that aren't close to zero, they differ on the sign of 1 (the uniaxial slope for the barrier on [1 0 0]), and their range is a median 7% of the largest size.", "series_in_PBEsol": {"hydrostatic_pressure": {"volume_change_%": [-1.5, 0.0, 1.5], "pressure_GPa": [5.57, 0.0, -5.19], "lowest_form": {"mean_distance_from_Re_to_its_6_nearest_N_Å": [2.183, 2.194, 2.206], "mean_distance_from_an_empty_site_of_Ta_to_its_neighbours_Å": [2.286, 2.304, 2.322]}, "saddle": {"mean_distance_from_Re_to_its_2_nearest_N_Å": [1.876, 1.883, 1.891], "mean_distance_from_an_empty_site_of_Ta_to_its_neighbours_Å": [2.321, 2.338, 2.354]}, "barrier_eV": [3.901, 3.712, 3.521]}, "biaxial_strain_on_(0 0 1)": {"strain_%": [-2.0, -1.0, 0.0, 1.0, 2.0], "stress_GPa": [-17.87, -8.59, 0.0, 7.93, 15.24], "volume_change_per_unit_strain": 1.63, "lowest_form": {"mean_distance_from_Re_to_its_6_nearest_N_Å": [2.175, 2.185, 2.194, 2.204, 2.214], "mean_distance_from_an_empty_site_of_Ta_to_its_neighbours_Å": [2.269, 2.286, 2.304, 2.321, 2.339]}, "saddle": {"mean_distance_from_Re_to_its_2_nearest_N_Å": [1.879, 1.881, 1.883, 1.885, 1.887], "mean_distance_from_an_empty_site_of_Ta_to_its_neighbours_Å": [2.305, 2.322, 2.338, 2.354, 2.371]}, "barrier_eV": [4.156, 3.943, 3.712, 3.461, 3.191]}, "uniaxial_stress_along_[1 0 0]_unless_another_is_named": {"strain_%": [-1.0, 0.0, 1.0], "stress_GPa": [-6.01, 0.0, 5.63], "volume_change_per_unit_strain": 0.58, "lowest_form": {"direction": ["[0 1 0]", null, "[1 0 0]"], "mean_distance_from_Re_to_its_6_nearest_N_Å": [2.191, 2.194, 2.197], "mean_distance_from_an_empty_site_of_Ta_to_its_neighbours_Å": [2.297, 2.304, 2.31]}, "saddle": {"direction": ["[1 0 0]", null, "[0 1 0]"], "mean_distance_from_Re_to_its_2_nearest_N_Å": [1.884, 1.883, 1.882], "mean_distance_from_an_empty_site_of_Ta_to_its_neighbours_Å": [2.333, 2.338, 2.346]}, "barrier_eV": [3.723, 3.712, 3.582]}}, "run_times": ["PBEsol relaxation and search for lower states of the perfect supercell, in the DFT code (96 atoms): 102 s on 32 vCPUs (AMD EPYC).", "PBEsol relaxation and search for lower states, in the DFT code (95 atoms): 2,246 s on 32 vCPUs (AMD EPYC).", "PBEsol relaxations and searches for lower states under strain of the perfect supercell, in the DFT code, 4 runs (96 atoms): 244 to 575 s each on 32 vCPUs (AMD EPYC).", "PBEsol relaxations and searches for lower states under strain, in the DFT code, 3 runs (95 atoms): 3,165 to 5,443 s each on 32 vCPUs (AMD EPYC, Intel Xeon).", "PBEsol saddle search, in the DFT code (95 atoms): 604 s on 32 vCPUs (Intel Xeon).", "PBEsol saddle search and search for lower states, in the DFT code (95 atoms): 2,484 s on 32 vCPUs (Intel Xeon).", "PBEsol saddle searches and searches for lower states under strain, in the DFT code, 3 runs (95 atoms): 3,155 to 10,412 s each on 32 vCPUs (AMD EPYC, Intel Xeon).", "r²SCAN relaxation and search for lower states of the perfect supercell, in the DFT code (96 atoms): 177 s on 32 vCPUs (AMD EPYC).", "r²SCAN relaxation and search for lower states, in the DFT code (95 atoms): 5,851 s on 32 vCPUs (Intel Xeon).", "r²SCAN saddle search and search for lower states, in the DFT code, in which at least one calculation stopped for want of memory (95 atoms): 15,627 s on 32 vCPUs (AMD EPYC 9755).", "r²SCAN saddle search and search for lower states, in the DFT code (95 atoms): 35,851 s on 32 vCPUs (Intel Xeon).", "RPBE relaxation and search for lower states of the perfect supercell, in the DFT code (96 atoms): 99 s on 32 vCPUs (AMD EPYC).", "RPBE relaxation and search for lower states, in the DFT code (95 atoms): 2,804 s on 32 vCPUs (Intel Xeon).", "RPBE saddle search and search for lower states, in the DFT code, in which at least one calculation stopped for want of memory (95 atoms): 13,674 s on 32 vCPUs (Intel Xeon).", "RPBE saddle search and search for lower states, in the DFT code (95 atoms): 20,970 s on 32 vCPUs (Intel Xeon)."]}